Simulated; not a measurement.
{"formula": "NaMg2GaS4", "space_group": "I-42m", "property": "relaxed structure and formation energy", "method": {"name": "r²SCAN", "program": "dft", "known_error": "On compounds other than oxides and halides in our tests, it missed measured formation enthalpies by 0.06 eV per atom and volumes by 1.6% on average. Its competing phases and elements may have used any of our builds. Put on one zero, their energies agreed within 0.13 meV per atom in nine of ten, but about one magnetic run in fifty ended in another state."}, "notes": ["A learned potential took the relaxation's first steps, and DFT finished it. No distortion of lower symmetry was looked for, except any that an order of spins or orbitals brings, so the crystal may be unstable against one.", "The hull is built from a list of measured and predicted phases of these elements, in the same method. Most of those were relaxed by a learned potential and then loosely by DFT, which in a few left the potential's cell as it was.", "The formation energy is relative to bcc Na, hcp Mg, α-Ga and orthorhombic S₈.", "Our list of phases has no other structure of this formula, so none was compared.", "The gap in r²SCAN is typically 20 to 30% too narrow, by our tests."], "values": {"formation_energy_eV_per_atom": -1.374, "energy_above_hull_meV_per_atom": 32, "cohesive_energy_eV_per_atom": 3.77, "band_gap_eV": 3.72, "gap_is_direct": true, "least_direct_gap_eV": 3.72, "density_g_per_cm3": 2.45, "volume_Å3_per_atom": 22.83, "magnetic_order": "none", "dimensions_of_bonding": 3, "is_polar": false, "nearest_neighbours_Å": {"Ga–S": 2.28, "Mg–S": 2.46, "Na–S": 2.71}, "neighbours": {"Na": "4 S at 2.71 Å [NaS₄ tetrahedron, angles 103 to 122°]", "Mg": "4 S at 2.46 Å [MgS₄ tetrahedron, angles 104 to 120°]", "Ga": "4 S at 2.28 Å [GaS₄ tetrahedron]", "S": "1 Ga at 2.28 Å, 2 Mg at 2.46 Å and 1 Na at 2.71 Å"}, "shortest_distances_of_other_pairs_Å": {"Na–Mg": 3.93, "Mg–Ga": 3.93}, "lowest_mixture_of_other_formulas": [{"formula": "MgS", "space_group": "Fm-3m", "share_of_atoms": 0.5, "formation_energy_eV_per_atom": -1.677, "structure_is_from": "the Materials Project"}, {"formula": "NaGaS2", "space_group": "I-42d", "share_of_atoms": 0.5, "formation_energy_eV_per_atom": -1.134, "structure_is_by_analogy": true}], "energy_above_that_mixture_meV_per_atom": 32}, "structure": {"cell": {"a": 5.999, "c": 10.151}, "sites": [["Na", "2a", 0, 0, 0], ["Mg", "4d", 0, 0.5, 0.25], ["Ga", "2b", 0, 0, 0.5], ["S", "8i", 0.2197, 0.2197, 0.3711]], "relaxed_in": "r²SCAN", "before_relaxation": {"source": "a calculated one from the Alexandria database", "space_group": "I-42m", "cell": {"a": 6.011, "c": 10.357}, "sites": [["Na", "2a", 0, 0, 0], ["Mg", "4d", 0, 0.5, 0.25], ["Ga", "2b", 0, 0, 0.5], ["S", "8i", 0.2202, 0.2202, 0.371]]}}, "notes_on_the_results": {"notes": ["Through its 4 S, Na shares corners with 8 Mg and 4 Ga. Through its 4 S, Mg shares corners with 4 Na, 4 Mg (Mg–S–Mg 119°) and 4 Ga. Through its 4 S, Ga shares corners with 4 Na and 8 Mg.", "No moments survive from a start with parallel spins.", "The band gap is direct, at Γ."]}, "run_times": {"relaxation_and_ground_state": ["The learned potential PET-MAD, first guess at the structure, which DFT may not use (8 atoms): 14 s on 4 vCPUs (AMD EPYC).", "r²SCAN single point, 2 runs (8 atoms): 7 s (200 k-points) and 11 s (75 k-points, spin-polarised) on 4 vCPUs (Intel Xeon).", "r²SCAN relaxation (8 atoms, 75 k-points, 5 steps): 12 s on 4 vCPUs (Intel Xeon).", "r²SCAN single point with band energies, 2 runs (8 atoms, 75 k-points): 7 s (bands at 3 k-points) and 10 s (bands at 38 k-points) on 4 vCPUs (Intel Xeon).", "Together these used 4.1 vCPU-minutes."]}}